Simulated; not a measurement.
{"formula": "Sc2Se3", "space_group": "P-3m1", "property": "effective masses", "method": {"name": "r²SCAN+rVV10 without spin–orbit coupling or phonons, as the bare bands' conductivity masses, averaged over each edge's carriers at 300 K", "program": "The DFT code and BoltzTraP2 26.3.1", "known_error": "In our tests against HSE06 with spin–orbit coupling, r²SCAN's mean masses were 8% off for the electrons of 12 semiconductors and 13% off for the holes of nine, which were mostly too light."}, "notes": ["A carrier's mass is the harmonic mean over directions.", "The distance to the next band is the least at one k-point, among the states within 0.1 eV of the edge.", "Coordinates of k are in the reciprocal axes of the conventional cell.", "The remaining notes are on the crystal's structure and ground state.", "The gap in r²SCAN+rVV10 is typically 20 to 30% too narrow, by our tests."], "caution": "The crystal's structure or ground state is in some doubt; see the notes after the results.", "structure": {"cell": {"a": 3.86, "c": 9.491}, "sites": [["Sc", "2d", "1/3", "2/3", 0.1869], ["Se", "1a", 0, 0, 0], ["Se", "2d", "1/3", "2/3", 0.6725]], "relaxed_in": "r²SCAN+rVV10", "starting_structure": "a calculated one from the Alexandria database"}, "values": {"electron_mass_mₑ": 0.62, "electron_masses_by_direction_mₑ": {"in the ab plane": 0.58, "along c": 0.72}, "electron_density_of_states_mass_mₑ": 2.0, "effective_density_of_conduction_states_at_300_K_per_cm3": 7e+19, "conduction_bottom_at": "M", "distance_to_the_next_conduction_band_eV": 0.91, "hole_mass_mₑ": 0.76, "hole_masses_by_direction_mₑ": {"in the ab plane": 1.3, "along c": 0.42}, "hole_density_of_states_mass_mₑ": 2.4, "effective_density_of_valence_states_at_300_K_per_cm3": 9.6e+19, "valence_top_at": "near k = (0.06, 0.06, 0)", "distance_to_the_next_valence_band_eV": 0.02}, "ground_state": {"method": "r²SCAN+rVV10", "program": "dft", "energy_above_hull_meV_per_atom": 73, "magnetic_order": "none"}, "notes_on_the_results": {"notes": ["The remaining notes are on the crystal's structure and ground state.", "The crystal lies 73 meV per atom above another structure of this formula, one from the Materials Project in space group Fddd."]}, "run_times": {"this_property": ["r²SCAN+rVV10 single point with band energies, 4 runs (5 atoms, 72 k-points): from 4 s (bands at 1 k-point) to 10 s (bands at 250 k-points) on 4 vCPUs (AMD EPYC), summing to 30 s.", "r²SCAN+rVV10 single point with band energies, 2 runs (5 atoms, 72 k-points, bands at 320 k-points): 6 s each on 16 vCPUs (AMD EPYC).", "BoltzTraP2, band interpolation and Boltzmann transport (5 atoms, 4 bands, 487 irreducible k-points): 8 s on 4 vCPUs (Intel Xeon).", "Together these used 5.7 vCPU-minutes."]}}